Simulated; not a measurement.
{"formula": "Ba5Bi3Cl", "space_group": "I4/mcm", "property": "relaxed structure and formation energy", "method": {"name": "r²SCAN+rVV10", "program": "our DFT code"}, "notes": ["A learned potential took the relaxation's first steps, and DFT finished it. No distortion of lower symmetry was looked for, except any that an order of spins or orbitals brings, so the crystal may be unstable against one.", "The values with spin–orbit coupling rest on a further run, with no atom moved. All the others leave it out. In our tests on six compounds, our DFT code and VASP differed by 0.01 eV per atom on average in the coupling's effect on the formation energy.", "The hull is built from a list of measured and predicted phases of these elements, in the same method. Most of those were relaxed by a learned potential and then loosely by DFT, which in a few left the potential's cell as it was.", "Without spin–orbit coupling, which lowers free atoms of Tl, Pb, Bi and Po, the cohesive energy is too high.", "A label such as Ba1 counts that element's sites, in the structure's order.", "The formation energy is relative to bcc Ba, rhombohedral Bi and Cl₂ molecules.", "Its two gaps alone don't show whether spin–orbit coupling has inverted the bands.", "Without spin–orbit coupling, the gap in r²SCAN+rVV10 of a compound of Pb, Bi or Po can be far wider than the real one, as it is in PbTe and Bi₂Te₃.", "With spin–orbit coupling a gap in r²SCAN+rVV10 is usually too narrow, unless the bands are inverted, so it needn't be nearer the real one than the gap without."], "caution": "Some of these results are doubtful; see the notes after them.", "values": {"formation_energy_eV_per_atom": -1.45, "energy_above_hull_meV_per_atom": 116, "cohesive_energy_eV_per_atom": 3.68, "band_gap_eV": 0.6, "gap_is_direct": true, "least_direct_gap_eV": 0.6, "density_g_per_cm3": 5.87, "volume_Å3_per_atom": 42.39, "magnetic_order": "none", "formation_energy_with_spin_orbit_eV_per_atom": -1.435, "band_gap_with_spin_orbit_eV": 0.27, "least_direct_gap_with_spin_orbit_eV": 0.27, "dimensions_of_bonding": 3, "is_polar": false, "nearest_neighbours_Å": {"Ba–Cl": 2.97, "Ba–Bi": 3.41}, "neighbours": {"Ba1": "6 Bi (4 at 3.66 and 2 at 4.20 Å) and 8 Ba at 4.21 Å", "Ba2": "1 Cl at 2.97 Å, 5 Bi (1 at 3.41, 2 at 3.74 and 2 at 4.04 Å) and 2 Ba at 4.21 Å", "Bi1": "10 Ba (8 at 4.04 and 2 at 4.20 Å)", "Bi2": "8 Ba (2 at 3.41, 2 at 3.66 and 4 at 3.74 Å)", "Cl": "4 Ba at 2.97 Å [ClBa₄ tetrahedron, angles 99 to 115°]"}, "shortest_distances_of_other_pairs_Å": {"Bi–Bi": 3.89}, "lowest_mixture_of_other_formulas": [{"formula": "Ba8Bi5Cl", "space_group": "I-4", "share_of_atoms": 0.933, "formation_energy_eV_per_atom": -1.4, "structure_is_from": "Alexandria"}, {"formula": "BaCl2", "space_group": "Pnma", "share_of_atoms": 0.067, "formation_energy_eV_per_atom": -3.03, "structure_is_from": "the Materials Project"}], "energy_above_that_mixture_meV_per_atom": 59}, "structure": {"cell": {"a": 9.53, "c": 16.803}, "sites": [["Ba", "4c", 0, 0, 0], ["Ba", "16l", 0.167, 0.667, 0.1349], ["Bi", "4a", 0, 0, 0.25], ["Bi", "8h", 0.3557, 0.8557, 0], ["Cl", "4b", 0, 0.5, 0.25]], "relaxed_in": "r²SCAN+rVV10", "before_relaxation": {"source": "a calculated one from the Alexandria database", "space_group": "I4/mcm", "cell": {"a": 9.654, "c": 17.078}, "sites": [["Ba", "4c", 0, 0, 0], ["Ba", "16l", 0.1665, 0.6665, 0.1345], ["Bi", "4a", 0, 0, 0.25], ["Bi", "8h", 0.3563, 0.8563, 0], ["Cl", "4b", 0, 0.5, 0.25]]}}, "notes_on_the_results": {"notes": ["With a gap as narrow as this crystal's, r²SCAN+rVV10 can put the wrong valley lowest, as it does in Ge.", "The crystal lies 116 meV per atom above another structure of this formula, one from our own calculations in space group P6_3/mcm. That structure has a formation energy of −1.566 eV per atom and 39.4 Å³ per atom, and is listed with 18 atoms in its primitive cell. On its own mesh of k-points, that structure's gap is 0.4 eV in r²SCAN+rVV10 (a full calculation, which looks between those k-points, may find it up to 1 eV narrower, or closed).", "The relaxed crystal is itself among the listed phases, one from Alexandria.", "No moments survive from a start with parallel spins.", "The band gap is direct, at Γ."], "on_the_method": {"known_error": "On compounds with a large volume per atom in our tests, it missed measured formation enthalpies by 0.06 eV per atom and volumes by 1.7% on average. Its competing phases and elements may have used any of our builds. Put on one zero, their energies agreed within 0.13 meV per atom in nine of ten, but about one magnetic run in fifty ended in another state."}}, "run_times": {"relaxation_and_ground_state": ["The learned potential PET-MAD, first guess at the structure, which DFT may not use (18 atoms): 9 s on 4 vCPUs (AMD EPYC).", "Our DFT code, r²SCAN+rVV10 single point, 2 runs (18 atoms, 16 k-points): 25 s and 66 s (spin-polarised) on 4 vCPUs (Intel Xeon).", "Our DFT code, r²SCAN+rVV10 relaxation, 2 runs (18 atoms): 20 s (3×3×3 k-mesh, 6 steps) and 21 s (75 k-points, 2 steps) on 16 vCPUs (Intel Xeon).", "Our DFT code, r²SCAN+rVV10 single point with band energies (18 atoms, 32 k-points, bands at 28 k-points): 19 s on 16 vCPUs (Intel Xeon).", "Our DFT code, r²SCAN+rVV10 single point with band energies (18 atoms, 32 k-points, bands at 3 k-points): 42 s on 4 vCPUs (Intel Xeon).", "Our DFT code, r²SCAN+rVV10+SOC single point with band energies, 2 runs (18 atoms, 16 k-points): 26 s (bands at 6 k-points) and 30 s (with a search for the band edges over many further k-points) on 16 vCPUs (Intel Xeon).", "Together these used 40 vCPU-minutes."]}}